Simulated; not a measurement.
{"formula": "SrZnOS", "space_group": "P2_12_12_1", "property": "orbital make-up of the electronic states", "method": {"name": "r²SCAN, with Löwdin's projections of the states", "program": "our DFT code", "known_error": "In our tests on 61 crystals, our DFT code and VASP agreed within 0.05 eV on a centre and 1 point on a share nine times in ten, but another choice of orbitals often changes a share by 10 to 60% of itself, and typically moves a centre by 0.1 eV, or by 0.3 for an early metal's d and 0.7 for a metal's p."}, "notes": ["Our DFT code projects the states on free atoms' orbitals, made orthogonal by Löwdin's method, and our own script averages over energy, so counts and shares are approximate.", "A shell's centre is the mean energy of the middle 80% of its filled states, over all its element's atoms, and its marks are the means around their 10% and 90% points. Its count includes its share of the bonds, so a formally empty shell has one too.", "What a shell has below the lowest energy that is counted, as in the 2s bands of N, O and F, is left out, so its count can be short.", "In our tests against measurement (in arXiv:1505.05245 and arXiv:2007.11150), r²SCAN put the d states of Zn and Cd 1.6 to 3.2 eV too high.", "Energies are from the valence-band top, and states are counted down to −12 eV, or −17 for Zn 3d. A shell may have gaps between its marks, so its centre is a mean and needn't be a level. Weight in a distant band can pull a mark far out, and the centre too.", "The shares of the highest filled and the lowest empty state are means over any states that are degenerate with them. Those within 0.3 eV can differ, since a flatter band nearby can outweigh that state.", "The empty d shell of Sr is projected on for the shares, and not for the counts.", "The d shell of Sr is wide enough to take in part of the neighbours' states, so its weight in the filled states can be too high.", "The remaining notes are on the crystal's structure and ground state.", "The gap in r²SCAN is typically 20 to 30% too narrow, by our tests."], "caution": "Some of these results are doubtful; see the notes after them.", "values": {"filled_shells": {"Zn 3d": {"electrons_per_atom": 9.9, "centre_eV": -5.47, "lower_mark_eV": -6.0, "upper_mark_eV": -3.9}, "O 2p": {"electrons_per_atom": 5.4, "centre_eV": -2.16, "lower_mark_eV": -5.2, "upper_mark_eV": -0.6}, "S 3p": {"electrons_per_atom": 5.3, "centre_eV": -1.52, "lower_mark_eV": -4.1, "upper_mark_eV": -0.4}}, "shares_within_0.3_eV_of_the_valence_band_top_percent": {"S 3p": 62, "O 2p": 26, "Zn 3d": 7, "Sr 4d": 3, "the rest": 2}, "shares_within_0.3_eV_of_the_conduction_band_bottom_percent": {"S 3p": 6, "O 2p": 2, "Sr 4d": 1, "the rest": 91}, "shares_of_the_highest_filled_state_percent": {"S 3p": 59, "O 2p": 30, "Zn 3d": 8, "Sr 4d": 1, "the rest": 2}, "shares_of_the_lowest_empty_state_percent": {"S 3p": 3, "O 2p": 1, "Sr 4d": 1, "the rest": 95}}, "structure": {"cell": {"a": 5.942, "b": 6.692, "c": 7.617}, "sites": [["Sr", "4a", 0.0978, 0.022, 0.1415], ["Zn", "4a", 0.0777, 0.6616, 0.8882], ["O", "4a", 0.1334, 0.208, 0.4156], ["S", "4a", 0.1126, 0.3186, 0.8473]], "relaxed_in": "r²SCAN", "starting_structure": "a calculated one from the Open Quantum Materials Database"}, "ground_state": {"method": "r²SCAN", "program": "our DFT code", "energy_above_hull_meV_per_atom": 42, "magnetic_order": "none"}, "notes_on_the_results": {"notes": ["The rest of the states lies in shells that aren't named, such as most elements' outer s, or in no orbital, as between the atoms. At the conduction-band bottom it is so large that the named shells are a poor description. Most metals' empty p shells aren't projected on, so their neighbours' counts and shares take in part of that weight.", "The remaining notes are on the crystal's structure and ground state.", "The crystal lies 42 meV per atom above another structure of this formula, one from OQMD in space group P6_3mc."]}, "run_times": {"this_property": ["Our DFT code, r²SCAN single point with density of states, 2 runs (16 atoms, 80 k-points, 720-point k-mesh for the density of states): 89 s to 2.3 min each on 16 vCPUs (Intel Xeon).", "Of these, the runs added for the analysis of the shells (methods run: r²SCAN) used 36 vCPU-minutes.", "Of these, the runs added for the analysis of the band edges (methods run: r²SCAN) used 24 vCPU-minutes.", "A calculation may also rest on runs that weren't added for it."]}}